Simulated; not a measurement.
{"formula": "Li6FeN4", "space_group": "P4_2/nmc", "property": "magnetic ordering temperature, exchange couplings and magnons", "method": {"name": "r²SCAN fit to collinear orders' energies, with a classical Monte Carlo", "program": "The DFT code and UppASD 6.0.2", "known_error": "On insulators in our tests, it came within a quarter of the measured ordering temperature for 8 of 17, and was mostly too high."}, "notes": ["The couplings are from the energies of collinear orders, with the relaxed crystal held. 14 runs were made, in cells of up to 44 atoms. The k-meshes have 48 to 96 points.", "The magnons are from linear spin-wave theory without anisotropy.", "The Curie–Weiss temperature is much rougher than an ordering temperature, and can have the wrong sign where couplings compete.", "A coupling's neighbours are the number of such pairs that an atom of its first site has, on average.", "With the same couplings, quantum spins S would have mean-field and Curie–Weiss temperatures (S + 1)/S times as large as these classical ones.", "For Cr, Mn, Fe and Ni, r²SCAN's couplings are about 1.2 to 2.2 times too strong (judging by Alaei et al., arXiv:2504.15764). Classical spins order too low, which partly hides that in the temperature.", "The remaining notes are on the crystal's structure and ground state.", "r²SCAN can choose the wrong magnetic order, or give one to a crystal that really has none."], "caution": "Some of these results are doubtful; see the notes after them.", "structure": {"origin_choice": 2, "cell": {"a": 6.4, "c": 4.836}, "sites": [["Li", "4d", 0.25, 0.25, 0.1426], ["Li", "8f", 0.5351, 0.4649, 0.25], ["Fe", "2a", 0.75, 0.25, 0.75], ["N", "8g", 0.25, 0.5155, 0.4353]], "relaxed_in": "r²SCAN", "starting_structure": "a calculated one from the Materials Project"}, "values": {"neel_temperature_K": 16, "mean_field_temperature_K": 21, "curie_weiss_temperature_K": -21, "model_keeps_the_order": true, "magnon_bandwidth_meV": 6.0, "fastest_magnon_speed_km_per_s": 2.8, "slowest_magnon_speed_km_per_s": 1.7, "mean_spins_with_what_they_induce_μB": {"Fe": 2.0}, "chief_couplings": [{"pair": "Fe–Fe", "distance_Å": 4.84, "neighbours": 2, "spins": "parallel", "J_meV": -0.19}, {"pair": "Fe–Fe", "distance_Å": 5.13, "neighbours": 8, "spins": "opposed", "J_meV": -0.68}, {"pair": "Fe–Fe", "distance_Å": 6.4, "neighbours": 4, "spins": "parallel", "J_meV": 0.08}]}, "ground_state": {"method": "r²SCAN", "program": "dft", "energy_above_hull_meV_per_atom": 0, "magnetic_order": "antiferromagnetic"}, "notes_on_the_results": {"notes": ["They are fitted to E = −Σ J e·e over pairs of unit vectors, so a positive J favours parallel spins. There are 5 couplings, out to 9.1 Å, which take in those of longer bonds. Of the couplings, 2 are too small to tell from none, and taken as none. The fit has no separate term for one bond within that reach, at 8.55 Å, so its coupling is either missing or taken in by others. The fit misses the energies by 0.12 meV per spin, where those energies span 5.4 meV per spin. So large a misfit could hide weak couplings that matter, so the results are rough.", "All of one atom's couplings add up to: Fe +5.36 meV. In such a sum each counts as positive where it favours this order. In the model, parallel spins lie 5.4 meV per spin above this order, with the structure held.", "In the model this order is stable against every small turn, so no spiral, canting or other order lies lower.", "The remaining notes are on the crystal's structure and ground state.", "Without a U, the gap in r²SCAN of a compound with moments on an open d shell can be several times too narrow."]}, "run_times": {"this_property": ["r²SCAN single point, 2 runs (22 atoms, 96 k-points, spin-polarised): 17 to 32 s each on 4 vCPUs (Intel Xeon).", "r²SCAN single point, 12 runs (44 atoms, spin-polarised): from 6 s (54 k-points) to 26 s (75 k-points) on 16 vCPUs, summing to 2.7 min.", "UppASD, classical Heisenberg Monte Carlo temperature scan with the model's ground state and spin waves (2 spins and 14 couplings per cell, supercells of some thousands of spins): 23 s on 16 vCPUs (AMD EPYC).", "Together these used 53 vCPU-minutes."]}}